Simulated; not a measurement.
{"formula": "CsClO4", "space_group": "Pnma", "property": "elastic stiffness", "method": {"name": "r²SCAN, from the stresses under strains of about 1% with the atoms relaxed, at 0 K", "program": "dft", "known_error": "In our tests of r²SCAN on semiconductors and insulators without moments, the bulk modulus was typically 6% from the measured one (167 crystals), and the shear modulus 4%, mostly too high (57)."}, "notes": ["The constants are the independent ones, in Voigt's notation, with x along a and y in the plane of a and b.", "The first three moduli are a polycrystal's, as Hill's means of Reuss's and Voigt's bounds, and they give the sound speeds and the Debye temperature. The hydrostatic bulk modulus is a single crystal's, in the limit of zero pressure. The minimum conductivity is Cahill's estimate of what vibrations alone would carry in the same solid fully disordered, at high temperature, and isn't the crystal's.", "An elastically stable crystal can still have unstable vibrations.", "The remaining notes are on the crystal's structure and ground state.", "The gap in r²SCAN is typically 20 to 30% too narrow, by our tests."], "structure": {"cell": {"a": 9.943, "b": 5.951, "c": 7.856}, "sites": [["Cs", "4c", 0.187, 0.25, 0.1621], ["Cl", "4c", 0.0603, 0.25, 0.6962], ["O", "4c", 0.1644, 0.25, 0.5674], ["O", "4c", 0.4288, 0.25, 0.8815], ["O", "8d", 0.0752, 0.0515, 0.8026]], "relaxed_in": "r²SCAN", "starting_structure": "a calculated one from the Materials Project"}, "values": {"bulk_modulus_GPa": 15.2, "shear_modulus_GPa": 5.0, "young_modulus_GPa": 13.6, "poisson_ratio": 0.35, "elastically_stable": true, "elastic_constants_GPa": {"C11": 24.9, "C12": 16.7, "C13": 8.2, "C22": 20.8, "C23": 9.1, "C33": 24.3, "C44": 2.4, "C55": 5.6, "C66": 8.6}, "density_g_per_cm3": 3.32, "hydrostatic_bulk_modulus_GPa": 15.1, "bulk_modulus_bounds_GPa": [15.1, 15.3], "shear_modulus_bounds_GPa": [4.3, 5.7], "universal_anisotropy_index": 1.7, "bulk_over_shear_modulus": 3.03, "young_moduli_along_x_y_z_GPa": [11.5, 9.0, 20.2], "linear_compressibilities_along_x_y_z_per_TPa": [15.1, 24.2, 27.0], "longitudinal_sound_speed_km_per_s": 2.57, "transverse_sound_speed_km_per_s": 1.23, "mean_sound_speed_km_per_s": 1.38, "debye_temperature_K": 153, "minimum_lattice_thermal_conductivity_W_per_m_K": 0.39}, "measured": ["Measured: bulk modulus 15 GPa.", "Measured: density 3.327 g/cm³ (298 K).", "Measured: density 3.327 g/cm³ (orthorhombic, 277 K).", "Measured: density 3.317 g/cm³ (277 K)."], "ground_state": {"method": "r²SCAN", "program": "dft", "energy_above_hull_meV_per_atom": 16, "magnetic_order": "none"}, "run_times": {"this_property": ["r²SCAN relaxation in a fixed cell for the elastic constants, 5 runs (24 atoms, 54 k-points): from 20 s to 30 s (both of those: 6 steps) on 16 vCPUs (AMD EPYC), summing to 2.0 min.", "r²SCAN relaxation in a fixed cell for the elastic constants (24 atoms, 54 k-points, 5 steps): 4 s on one H100 GPU.", "r²SCAN relaxation in a fixed cell for the elastic constants (24 atoms, 54 k-points, 1 step): 23 s on 4 vCPUs (AMD EPYC).", "Together these used 33 vCPU-minutes and 4 s of an H100."]}}